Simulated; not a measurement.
{"formula": "La3B2N4", "space_group": "Immm", "property": "orbital make-up of the electronic states", "method": {"name": "r²SCAN, with Löwdin's projections of the states", "program": "our DFT code", "known_error": "In our tests on 61 crystals, our DFT code and VASP agreed within 0.05 eV on a centre and 1 point on a share nine times in ten, but another choice of orbitals often changes a share by 10 to 60% of itself, and typically moves a centre by 0.1 eV, or by 0.3 for an early metal's d and 0.7 for a metal's p."}, "notes": ["Our DFT code projects the states on free atoms' orbitals, made orthogonal by Löwdin's method, and our own script averages over energy, so counts and shares are approximate.", "A shell's centre is the mean energy of the middle 80% of its filled states, over all its element's atoms, and its marks are the means around their 10% and 90% points. Its count includes its share of the bonds, so a formally empty shell has one too.", "What a shell has below the lowest energy that is counted, as in the 2s bands of N, O and F, is left out, so its count can be short.", "Energies are from the Fermi level, and states are counted down to −12 eV. A shell may have gaps between its marks, so its centre is a mean and needn't be a level. Weight in a distant band can pull a mark far out, and the centre too.", "Densities of states are of both spins, and are converged to about 5%, except beside narrow peaks and in dips. Those at the Fermi level are averaged over about 0.1 eV, so beside a steep edge they take in its tail.", "The rest of the states lies in shells that aren't named, such as most elements' outer s, or in no orbital, as between the atoms. Most metals' empty p shells aren't projected on, so their neighbours' counts and shares take in part of that weight.", "The d shell of La is wide enough to take in part of the neighbours' states, so its weight in the filled states and at the Fermi level can be too high.", "The f shell of La is empty in the free atom, so its count is mixed in from other states, and its weight in the filled states and at the Fermi level depends much on the projection."], "values": {"filled_shells": {"La 5d": {"electrons_per_atom": 1.4, "centre_eV": -3.32, "lower_mark_eV": -5.9, "upper_mark_eV": -0.8}, "La 4f": {"electrons_per_atom": 0.2, "centre_eV": -2.54, "lower_mark_eV": -5.2, "upper_mark_eV": -0.7}, "B 2p": {"electrons_per_atom": 1.6, "centre_eV": -4.39, "lower_mark_eV": -7.0, "upper_mark_eV": -1.1}, "N 2p": {"electrons_per_atom": 3.9, "centre_eV": -3.54, "lower_mark_eV": -5.8, "upper_mark_eV": -1.5}}, "states_at_the_fermi_level_per_eV_per_atom": 0.12, "mean_states_per_eV_per_atom_in_ranges_from_the_fermi_level": {"−1.5 to 0 eV": 0.23, "−0.3 to 0 eV": 0.12, "0 to 0.3 eV": 0.12, "0 to 1.5 eV": 0.18}, "shares_at_the_fermi_level_percent": {"La 5d": 56, "N 2p": 16, "B 2p": 13, "La 4f": 9, "the rest": 5}, "states_at_the_fermi_level_per_eV_per_atom_of_its_element": {"La 5d": 0.2, "La 4f": 0.031, "B 2p": 0.069, "N 2p": 0.042}}, "structure": {"cell": {"a": 3.632, "b": 6.418, "c": 11.003}, "sites": [["La", "2a", 0, 0, 0], ["La", "4j", 0.5, 0, 0.2993], ["B", "4h", 0, 0.1418, 0.5], ["N", "8l", 0, 0.2542, 0.3829]], "relaxed_in": "r²SCAN", "starting_structure": "a calculated one from the Materials Project"}, "ground_state": {"method": "r²SCAN", "program": "our DFT code", "energy_above_hull_meV_per_atom": 0, "magnetic_order": "none"}, "notes_on_the_results": {"notes": ["Within 1.5 eV of the Fermi level the density of states, per eV and atom and averaged over about 0.1 eV, is highest (0.44) at −1.45 eV. It stays above half of that from −1.93 to −1.07 eV. Within 1.5 eV of the Fermi level it is lowest (0.11) at +0.10 eV."]}, "run_times": {"this_property": ["Our DFT code, r²SCAN single point with density of states (9 atoms, 10×10×10 k-mesh, 19×19×19 k-mesh for the density of states): 48 s on 16 vCPUs (AMD EPYC)."]}}